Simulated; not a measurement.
{"formula": "CaAl4Si2O11", "space_group": "Cc", "property": "orbital make-up of the electronic states", "method": {"name": "r²SCAN, with Löwdin's projections of the states", "program": "our DFT code", "known_error": "In our tests on 61 crystals, our DFT code and VASP agreed within 0.05 eV on a centre and 1 point on a share nine times in ten, but another choice of orbitals often changes a share by 10 to 60% of itself, and typically moves a centre by 0.1 eV, or by 0.3 for an early metal's d and 0.7 for a metal's p."}, "notes": ["Our DFT code projects the states on free atoms' orbitals, made orthogonal by Löwdin's method, and our own script averages over energy, so counts and shares are approximate.", "A shell's centre is the mean energy of the middle 80% of its filled states, over all its element's atoms, and its marks are the means around their 10% and 90% points. Its count includes its share of the bonds, so a formally empty shell has one too.", "What a shell has below the lowest energy that is counted, as in the 2s bands of N, O and F, is left out, so its count can be short.", "Energies are from the valence-band top, and states are counted down to −12 eV. A shell may have gaps between its marks, so its centre is a mean and needn't be a level. Weight in a distant band can pull a mark far out, and the centre too.", "The shares of the highest filled and the lowest empty state are means over any states that are degenerate with them. Those within 0.3 eV can differ, since a flatter band nearby can outweigh that state.", "The empty d shell of Ca is projected on for the shares, and not for the counts.", "The d shell of Ca is wide enough to take in part of the neighbours' states, so its weight in the filled states can be too high.", "The remaining notes are on the crystal's structure and ground state.", "The gap in r²SCAN is typically 20 to 30% too narrow, by our tests."], "caution": "Some of these results are doubtful; see the notes after them.", "values": {"filled_shells": {"Al 3p": {"electrons_per_atom": 0.7, "centre_eV": -4.08, "lower_mark_eV": -6.6, "upper_mark_eV": -1.9}, "Si 3p": {"electrons_per_atom": 0.9, "centre_eV": -5.22, "lower_mark_eV": -6.7, "upper_mark_eV": -3.0}, "O 2p": {"electrons_per_atom": 5.2, "centre_eV": -3.02, "lower_mark_eV": -6.5, "upper_mark_eV": -0.7}}, "shares_within_0.3_eV_of_the_valence_band_top_percent": {"O 2p": 97, "Ca 3d": 1, "the rest": 1}, "shares_within_0.3_eV_of_the_conduction_band_bottom_percent": {"Ca 3d": 15, "O 2p": 3, "Al 3p": 2, "Si 3p": 1, "the rest": 79}, "shares_of_the_highest_filled_state_percent": {"O 2p": 99, "the rest": 1}, "shares_of_the_lowest_empty_state_percent": {"Ca 3d": 9, "O 2p": 1, "Al 3p": 1, "the rest": 89}}, "structure": {"cell": {"a": 5.425, "b": 9.386, "c": 12.691, "beta": 90.18}, "sites": [["Ca", "4a", 0.0002, 0.1662, 0.0004], ["Al", "4a", 0.0007, 0.1673, 0.5258], ["Al", "4a", 0.0083, 0.497, 0.1092], ["Al", "4a", 0.2544, 0.251, 0.7572], ["Al", "4a", 0.4956, 0.0026, 0.4045], ["Si", "4a", 0.0026, 0.0019, 0.2575], ["Si", "4a", 0.249, 0.2483, 0.2574], ["O", "4a", 0.0024, 0.3494, 0.5072], ["O", "4a", 0.0116, 0.1634, 0.3317], ["O", "4a", 0.0164, 0.3229, 0.1785], ["O", "4a", 0.2292, 0.4225, 0.0031], ["O", "4a", 0.2302, 0.0822, 0.8346], ["O", "4a", 0.24, 0.087, 0.1802], ["O", "4a", 0.2665, 0.4116, 0.3323], ["O", "4a", 0.2741, 0.4191, 0.6779], ["O", "4a", 0.2751, 0.0779, 0.5106], ["O", "4a", 0.489, 0.1769, 0.3339], ["O", "4a", 0.4948, 0.3352, 0.178]], "relaxed_in": "r²SCAN", "starting_structure": "a calculated one from the Alexandria database"}, "ground_state": {"method": "r²SCAN", "program": "our DFT code", "energy_above_hull_meV_per_atom": 77, "magnetic_order": "none"}, "notes_on_the_results": {"notes": ["The rest of the states lies in shells that aren't named, such as most elements' outer s, or in no orbital, as between the atoms. At the conduction-band bottom it is so large that the named shells are a poor description. Most metals' empty p shells aren't projected on, so their neighbours' counts and shares take in part of that weight."]}, "run_times": {"this_property": ["Our DFT code, r²SCAN single point with density of states, 2 runs (36 atoms, 108 k-points, 720-point k-mesh for the density of states): 3.5 to 4.6 min each on 16 vCPUs (Intel Xeon).", "Of these, the runs added for the analysis of the shells (methods run: r²SCAN) used 56 vCPU-minutes.", "Of these, the runs added for the analysis of the band edges (methods run: r²SCAN) used 74 vCPU-minutes.", "A calculation may also rest on runs that weren't added for it."]}}